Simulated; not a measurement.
{"formula": "Cs3UNp2Se6", "space_group": "C2/m", "property": "band gap", "method": {"name": "HSE06, without phonons or spin–orbit coupling", "program": "our DFT code", "known_error": "We have no test on such magnets, and in our tests on four magnetic dioxides of actinides HSE06 missed the measured gap by 0.3 eV on average."}, "notes": ["HSE06 with spin–orbit coupling isn't set up here for magnets.", "Spin–orbit coupling, which is left out, splits a partly filled f shell, and may change this gap markedly.", "Coordinates of k are in the reciprocal axes of the conventional cell.", "The remaining notes are on the crystal's structure and ground state.", "A partly filled 5f shell has several states in r²SCAN, and a calculation can end in one that is up to 0.1 eV per atom above the lowest, with another gap and another ranking of the magnetic orders.", "The ground state's moments on uranium and neptunium are the spins alone, without the orbital moments that spin–orbit coupling brings. The real moments on uranium and neptunium, and their order, may be quite different, or they may vanish.", "r²SCAN puts the filled 5f levels of uranium and neptunium too high and the empty ones too low, so the real gap may be much wider than r²SCAN's.", "r²SCAN+rVV10 can choose the wrong magnetic order, or give one to a crystal that really has none."], "caution": "The crystal's structure or ground state is in some doubt; see the notes after the results.", "values": {"band_gap_eV": 0.98, "gap_type": "direct", "valence_top_at": "zone-boundary point k = (0.5, 0.5, −0.5)", "conduction_bottom_at": "zone-boundary point k = (0.5, 0.5, −0.5)", "least_direct_gap_eV": 0.98, "band_gap_with_spin_orbit_eV": null}, "structure": {"cell": {"a": 7.525, "b": 13.04, "c": 8.707, "beta": 106.86}, "sites": [["Cs", "2a", 0, 0, 0], ["Cs", "4g", 0, 0.3331, 0], ["U", "2d", 0, 0.5, 0.5], ["Np", "4h", 0, 0.1665, 0.5], ["Se", "4i", 0.2296, 0, 0.6908], ["Se", "8j", 0.2306, 0.3334, 0.6906]], "relaxed_in": "r²SCAN+rVV10", "starting_structure": "a calculated one from the Alexandria database"}, "ground_state": {"method": "r²SCAN+rVV10", "program": "our DFT code", "energy_above_hull_meV_per_atom": 0, "band_gap_eV": 0.18, "band_gap_with_spin_orbit_eV": 0.0, "magnetic_order": "ferromagnetic", "kind_of_order_is_decided_in_this_method": false}, "repeats": [{"of": "relaxation and ground state", "report": ["Where the record gives no value, any figure that this repeat has for it isn't a value either.", "VASP relaxed Cs₃UNp₂Se₆ again in r²SCAN+rVV10, from our DFT code's structure but with its own starting spins, with VASP's own PAW files and energies of the elements. Our DFT code's values are in brackets.", "It has space group C2/m, with a = 7.501 Å (7.525 Å), b = 13.011 Å (13.040 Å), c = 8.721 Å (8.707 Å), β = 106.61° (106.86°), and no atom shifted by more than 0.017 Å within the cell.", "Formation energy: −1.754 eV per atom (−1.745).", "Volume: 33.98 Å³ per atom (34.07).", "Gap in r²SCAN+rVV10: 0.32 eV (0.18).", "Net moment: 0.00 μB per formula unit (11.00).", "Largest site moment: 3.74 μB (3.77).", "Magnetism: antiferromagnetic, with no net moment. Spins are opposed in 2/3 of the Np–Np pairs at 4.33 Å and in 1/3 of the Np–U pairs at 4.33 Å. The moments within atomic spheres, whose radii are about 0.4 of each atom's shortest bond and so grow with it, are U ±2.63, Np ±3.74, Se1 ±0.04 μB.", "This is the lowest state found from 11 collinear starts (three more did not converge). On the structure relaxed from parallel spins, rougher runs with fewer k-points give the states these energies in meV per U or Np atom, by the share of pairs that are opposed: this order (1/3 of Np–U at 4.30 Å, 2/3 of Np–Np at 4.30 Å and all of U–U at 8.71 Å), −247; 1/3 of Np–U at 4.30 Å, 2/3 of Np–Np at 4.30 Å and none of U–U at 8.71 Å, −246; half of Np–U at 4.30 Å, 1/3 of Np–Np at 4.30 Å and none of U–U at 8.71 Å, −181; parallel, 0; all of Np–U at 4.30 Å, none of Np–Np at 4.30 Å and all of U–U at 8.71 Å, +68. With each relaxed and with the full k-points, this state lies 256 meV per U or Np atom below parallel spins. The list leaves out further states, from −164 up. In the list, the states at 0 and +68 are metals.", "The fillings of the 5f orbitals in these states weren't compared, so some of the difference between them may not be a coupling of the spins. A test from parallel spins can end in the filling that they have here, and so can't rule that out.", "VASP gave no result for the gap in HSE06, so that hasn't been repeated."], "run_times": {"this_calculation": ["The learned potential PET-OMat, finite-difference Hessian to precondition DFT's relaxation, 3 runs: from 9 s to 14 s (both of those: 12 atoms) on 4 vCPUs (Intel Xeon), summing to 37 s."]}}], "notes_on_the_results": {"notes": ["Both edges belong to the majority spin.", "The remaining notes are on the crystal's structure and ground state.", "The magnetic order is undecided, since an order that lay near or below parallel spins in rougher runs has no final run on this structure.", "Relaxing the crystal in its magnetic order failed or led to another order, so its structure is not its own minimum."]}, "run_times": {"this_property": ["Our DFT code, HSE06 single point with band energies, 3 runs (12 atoms, 3×3×3 k-mesh, spin-polarised): from 76 min to 1.9 h (both of those: bands at 11 k-points) on 16 vCPUs, summing to 4.6 h.", "Our DFT code, PBEsol+U single point, with its SCF unconverged (12 atoms, 8 k-points, spin-polarised): 1.7 min on 4 vCPUs (Intel Xeon).", "Our DFT code, PBEsol+U single point, 2 runs (12 atoms, 8 k-points, spin-polarised): 19 s to 10 min each on 4 vCPUs (Intel Xeon).", "Our DFT code, PBEsol+U search for the lowest filling of the orbitals (12 atoms, 8 k-points, spin-polarised, light settings): 7.6 min on 4 vCPUs (Intel Xeon).", "Together these used 75 vCPU-hours."]}}